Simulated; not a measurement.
{"formula": "Ag2CdSiTe4", "space_group": "I-42m", "property": "point defect", "of": {"defect": "F on Te's site"}, "method": {"name": "HSE06 supercell at one k-point, with the atoms held where r²SCAN+rVV10 left them after a search in PBEsol, and corrected for its size", "program": "VASP 6.6.1, with our DFT code for the band gap and the permittivities, and pydefect 0.10.1 for the correction", "known_error": "Twenty donors' levels were 0.13 eV from measured ones on average, but the eight deeper than 0.1 eV were 0.3 off and the worst 1.2."}, "notes": ["Charges from +1 to −3 were calculated, in a supercell of 48 atoms whose images lie 11.7 Å apart. There, at one mean-value k-point, away from Γ, VASP relaxed 20 defect structures with PBEsol, and then, with r²SCAN+rVV10, the best at each charge that the defect held. A relaxation stops, often at its first step in the second functional, once it is predicted to gain under 4 meV more in the first or 8 meV in the second, and that gain is counted. One that runs out of steps may have up to 50 meV left. The size correction (after Kumagai and Oba) uses a static permittivity of 11.0 to 12.1 by axis.", "Only the nearest neighbours are listed, so longer bonds may be left out.", "A shallow level's depth isn't the hybrid's own, since the model takes its mass and permittivity from the study in r²SCAN.", "The remaining notes are on the crystal's structure and ground state.", "r²SCAN+rVV10 puts Cu's and Ag's filled d levels too high, so such a compound's gap is typically 0.6 to 1.1 eV too narrow, and can close.", "With spin–orbit coupling a gap in r²SCAN+rVV10 is usually too narrow, so it needn't be nearer the real one than the gap without."], "values": {"host_band_gap_eV": 1.11, "stable_charges": [1, 0], "transition_levels": [{"charges": "+1/0", "above_valence_band_eV": 1.1, "below_conduction_band_eV": 0.01, "kind": "shallow donor"}]}, "structure": {"cell": {"a": 6.269, "c": 12.613}, "sites": [["Ag", "4d", 0, 0.5, 0.25], ["Cd", "2a", 0, 0, 0], ["Si", "2b", 0, 0, 0.5], ["Te", "8i", 0.2276, 0.2276, 0.3785]], "relaxed_in": "r²SCAN+rVV10", "starting_structure": "a calculated one, made by putting other elements into a structure from the Materials Project or the Crystallography Open Database and relaxing it with the learned potential PET-OMat"}, "ground_state": {"method": "r²SCAN+rVV10", "program": "our DFT code", "energy_above_hull_meV_per_atom": 13, "magnetic_order": "none"}, "notes_on_the_results": {"notes": ["VASP then ran HSE06 on five of the defect's structures and on the perfect cell, with the atoms held. Those are the states that were stable in r²SCAN or might become so, and the hybrid hasn't tested any other charge. The valence-band top is the perfect cell's highest level, moved by r²SCAN's step from its k-point to the true top, and the gap of 1.1 eV is HSE06's by our DFT code. These values leave out spin–orbit coupling, which narrows the ground state's gap by 0.19 eV.", "As the Fermi level rises through the gap, the defect's charge goes from +1 to 0. (+1/0) is shallow: no deeper state of its electron was found, and a hydrogen-like model with a calculated band mass of 0.12 free-electron masses binds it by roughly 0.012 eV. No negative state was found to be stable in the gap (though the crossing (+1/−1) lies only 0.26 eV inside the conduction band).", "Counting from the valence-band top, the study from r²SCAN+rVV10's energies, in the same gap, has (+1/−1) at 0.97 eV; (−1/−2) at 1.10 eV. Not all of that study's levels are settled.", "At a charge of +1, it has 1 Si at 1.62 Å, where Te had 1 Si at 2.53 Å, 2 Ag at 2.75 Å and 1 Cd at 2.86 Å (of which 2 Ag are now 4.02 to 4.11 Å away and 1 Cd is now 3.85 Å away), and lies 1.0 Å off the site, and 2 Ag atoms have moved 0.7 Å away from the defect's site."]}, "run_times": {"this_property": ["Our DFT code, r²SCAN single point, 2 runs (8 atoms): 8 s (36 k-points) and 8 s (147 k-points) on 4 vCPUs (AMD EPYC).", "Our DFT code, r²SCAN single point with band energies, 5 runs (8 atoms): from 7 s (5×5×5 k-mesh, bands at 11 k-points) to 16 s (5×5×5 k-mesh, bands at 61 k-points) on 4 vCPUs, summing to 55 s.", "Our DFT code, HSE06 single point with band energies (8 atoms, 75 k-points, bands at 2 k-points): 79 s on 16 vCPUs (AMD EPYC).", "Our DFT code, HSE06 single point (8 atoms, 75 k-points): 25 s on 16 vCPUs (Intel Xeon 6975P-C).", "Our DFT code, r²SCAN DFPT Γ-point phonons, permittivity and Born charges with their ground state (8 atoms, 147 k-points, further k-points of its own for the field's response): 4.5 min on 4 vCPUs (Intel Xeon 6975P-C).", "pydefect, finite-size charge corrections, 25 runs: 2 to 3 s each on 4 vCPUs, summing to 60 s.", "Its runs, timed or not, include those on the perfect crystal, and the semilocal search for the defect's structures."]}}